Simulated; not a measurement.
{"formula": "GaRuSbO6", "space_group": "P4_2nm", "property": "Mössbauer parameters", "of": {"nucleus": "121Sb"}, "method": {"name": "r²SCAN", "program": "dft", "known_error": "In our tests its isomer shifts missed 16 measured ones by 0.5 mm/s on average, and its quadrupole couplings missed 83 measured ones of various elements, three of them Sb's, by 10% in the median."}, "notes": ["The parameters are for atoms at rest. Velocities are for the γ ray of 37.13 keV. The coupling is eQVzz, for the ground level's tabulated quadrupole moment Q of −543 mb (Stone, IAEA, INDC(NDS)-0833, 2021).", "The hyperfine field rests on the calculated magnetic order, leaves out its orbital and dipolar parts, and isn't given as a value. At Sb in Pd₂MnSb it was 15% too large (Phys. Rev. C 13, OSTI 7362589).", "The isomer shift is against InSb, from the density at the nucleus by a straight line that is fitted to the measured shifts of 16 sites. In our tests that line put InSb itself at +0.47 mm/s, and not at zero. How well it ranks similar crystals hasn't been tested.", "Spin–orbit coupling is left out, which can move the gradients at and beside Sb. In our tests it moved some heavy elements' by next to nothing, and Bi's in Bi₂Se₃ by over half.", "The gradients are those of the magnetic state, whose order, uneven filling of the orbitals or slight distortion can give a site a gradient or an asymmetry that the structure's symmetry forbids.", "The remaining notes are on the crystal's structure and ground state.", "The magnetic orders were compared without spin–orbit coupling, which is strong on Ru, and can change which is lowest.", "r²SCAN can choose the wrong magnetic order, or give one to a crystal that really has none."], "caution": "The crystal's structure or ground state is in some doubt; see the notes after the results.", "values": {"sites": {"Sb": {"isomer_shift_mm_per_s": 7.14, "quadrupole_coupling_mm_per_s": -2.59, "Vzz_1e21_V_per_m2": 5.9, "asymmetry": 0.31, "Vzz_axis": "at right angles to c", "contact_hyperfine_field_T": null}}}, "structure": {"cell": {"a": 4.57, "c": 9.261}, "sites": [["Ga", "2a", 0, 0, 0], ["Ru", "2a", 0, 0, 0.3334], ["Sb", "2a", 0, 0, 0.6668], ["O", "4c", 0.1922, 0.1922, 0.1643], ["O", "4c", 0.1949, 0.1949, 0.4994], ["O", "4c", 0.1956, 0.1956, 0.8336]], "relaxed_in": "r²SCAN", "starting_structure": "a calculated one from the Alexandria database"}, "ground_state": {"method": "r²SCAN", "program": "dft", "energy_above_hull_meV_per_atom": 9, "magnetic_order": "antiferromagnetic"}, "notes_on_the_results": {"notes": ["At Sb the calculation gives a contact hyperfine field of size 2.6 T.", "By Löwdin's projections, Sb's valence shell holds 1.02 s and 1.72 p electrons, of which the p orbital along the axis of Vzz holds 0.57 electrons, and the two across it 0.58 each on average. These counts move charge from anions to cations, so they compare only between sites with like neighbours, and to about 0.03 electron. In our tests an imbalance of under 0.2 electron followed the gradient poorly. In a few test crystals an s electron was worth about −19 mm/s of shift, and a p electron +1.", "The remaining notes are on the crystal's structure and ground state.", "Without a U, the gap in r²SCAN of a compound with moments on an open d shell can be several times too narrow."]}, "run_times": {"this_property": ["r²SCAN single point with electric field gradients (36 atoms, 100 k-points, spin-polarised): 25 s on 16 vCPUs (AMD EPYC).", "r²SCAN single point (36 atoms, 100 k-points, spin-polarised): 43 s on 16 vCPUs (AMD EPYC).", "Together these used 18 vCPU-minutes."]}}